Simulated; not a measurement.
{"formula": "LaScO3", "space_group": "I4/mcm", "property": "effective masses", "method": {"name": "r²SCAN without spin–orbit coupling or phonons, as the bare bands' conductivity masses, averaged over each edge's carriers at 300 K", "program": "The DFT code and BoltzTraP2 26.3.1", "known_error": "In our tests against HSE06 with spin–orbit coupling, r²SCAN's mean masses were 8% off for the electrons of 12 semiconductors and 13% off for the holes of nine, which were mostly too light."}, "notes": ["A carrier's mass is the harmonic mean over directions.", "The distance to the next band is the least at one k-point, among the states within 0.1 eV of the edge.", "The remaining notes are on the crystal's structure and ground state.", "The gap in r²SCAN is typically 20 to 30% too narrow, by our tests."], "values": {"electron_mass_mₑ": 0.84, "electron_masses_by_direction_mₑ": {"in the ab plane": 0.71, "along c": 1.3}, "electron_density_of_states_mass_mₑ": 0.86, "effective_density_of_conduction_states_at_300_K_per_cm3": 2e+19, "conduction_bottom_at": "Γ", "distance_to_the_next_conduction_band_eV": 0.76, "hole_mass_mₑ": 1.1, "hole_masses_by_direction_mₑ": {"in the ab plane": 2.3, "along c": 0.53}, "hole_density_of_states_mass_mₑ": 1.4, "effective_density_of_valence_states_at_300_K_per_cm3": 4.3e+19, "valence_top_at": "Γ", "distance_to_the_next_valence_band_eV": 0.01}, "structure": {"cell": {"a": 5.692, "c": 8.142}, "sites": [["La", "4b", 0, 0.5, 0.25], ["Sc", "4c", 0, 0, 0], ["O", "4a", 0, 0, 0.25], ["O", "8h", 0.1774, 0.6774, 0]], "relaxed_in": "r²SCAN", "starting_structure": "a calculated one from the Alexandria database"}, "ground_state": {"method": "r²SCAN", "program": "dft", "energy_above_hull_meV_per_atom": 49, "magnetic_order": "none"}, "notes_on_the_results": {"notes": ["The remaining notes are on the crystal's structure and ground state.", "The crystal lies 49 meV per atom above another structure of this formula, a measured one (COD 1532823) in space group Pnma."]}, "run_times": {"this_property": ["r²SCAN single point with band energies, 3 runs (10 atoms, 75 k-points): from 6 s (bands at 48 k-points) to 13 s (bands at 153 k-points) on 4 vCPUs (AMD EPYC), summing to 30 s.", "r²SCAN single point with band energies, 3 runs (10 atoms, 75 k-points): from 7 s (bands at 197 k-points) to 10 s (bands at 320 k-points) on 16 vCPUs (AMD EPYC), summing to 26 s.", "BoltzTraP2, band interpolation and Boltzmann transport (10 atoms, 4 bands, 431 irreducible k-points): 17 s on 4 vCPUs (AMD EPYC).", "Together these used 10 vCPU-minutes."]}}